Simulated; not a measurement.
{"formula": "LaYTe3", "space_group": "Cmcm", "property": "point defect", "of": {"defect": "interstitial Y"}, "method": {"name": "HSE06 supercell at one k-point, with the atoms held where r²SCAN+rVV10 left them after a search in PBEsol, and corrected for its size", "program": "VASP 6.6.1, with our DFT code for the band gap and the permittivities, and pydefect 0.10.1 for the correction"}, "notes": ["Charges from +3 to +1 were calculated, in a supercell of 50 atoms whose images lie 10.9 Å apart. There, at one mean-value k-point, away from Γ, VASP relaxed six defect structures with PBEsol, and then, with r²SCAN+rVV10, the best at each charge that the defect held. A relaxation stops, often at its first step in the second functional, once it is predicted to gain under 4 meV more in the first or 8 meV in the second, and that gain is counted. One that runs out of steps may have up to 50 meV left. The size correction (after Kumagai and Oba) uses a static permittivity of 17 to 20 by axis.", "Only its likeliest places were calculated, so a lower one may have been missed. Only the nearest neighbours are listed, so longer bonds may be left out.", "A shallow level's depth isn't the hybrid's own, since the model takes its mass and permittivity from the study in r²SCAN.", "The remaining notes are on the crystal's structure and ground state.", "With spin–orbit coupling a gap in r²SCAN+rVV10 is usually too narrow, so it needn't be nearer the real one than the gap without."], "caution": "Some of these results are doubtful; see the notes after them.", "values": {"host_band_gap_eV": 0.57, "stable_charges": [3, 2, 1, 0], "further_charges_may_be_stable": true, "transition_levels": [{"charges": "+3/+2", "above_valence_band_eV": 0.37, "below_conduction_band_eV": 0.2, "kind": "shallow donor"}, {"charges": "+2/+1", "above_valence_band_eV": 0.48, "below_conduction_band_eV": 0.09, "kind": "shallow donor"}, {"charges": "+1/0", "above_valence_band_eV": 0.55, "below_conduction_band_eV": 0.02, "kind": "shallow donor"}]}, "structure": {"cell": {"a": 4.362, "b": 14.216, "c": 10.85}, "sites": [["La", "4c", 0, 0.25, 0.25], ["Y", "4a", 0, 0, 0], ["Te", "4c", 0, 0.9134, 0.25], ["Te", "8f", 0, 0.3549, 0.562]], "relaxed_in": "r²SCAN+rVV10", "starting_structure": "a calculated one from the Alexandria database"}, "ground_state": {"method": "r²SCAN+rVV10", "program": "our DFT code", "energy_above_hull_meV_per_atom": 5, "magnetic_order": "none"}, "notes_on_the_results": {"notes": ["VASP then ran HSE06 on two of the defect's structures and on the perfect cell, with the atoms held. Those are the states that were stable in r²SCAN or might become so, and the hybrid hasn't tested any other charge. The valence-band top is the perfect cell's highest level, moved by r²SCAN's step from its k-point to the true top, and the gap of 0.6 eV is HSE06's by our DFT code. These values leave out spin–orbit coupling, which narrows the ground state's gap by 0.17 eV.", "As the Fermi level rises through the gap, the defect's charge goes from +3 to +2, then +1, then 0. (+3/+2) is shallow: no deeper state of its electron was found, and a hydrogen-like model with a calculated band mass of 0.58 free-electron masses binds it by roughly 0.2 eV. (+2/+1) is shallow: no deeper state of its electron was found, and a hydrogen-like model with a calculated band mass of 0.58 free-electron masses binds it by roughly 0.088 eV. (+1/0) is shallow: no supercell had that charge, and a hydrogen-like model with a calculated band mass of 0.58 free-electron masses binds it by roughly 0.022 eV. No negative state was found to be stable in the gap.", "Counting from the valence-band top, the study from r²SCAN+rVV10's energies, in the same gap, has (+3/+2) shallow, about 0.2 eV from the conduction-band bottom by a hydrogen-like model; (+2/+1) shallow, about 0.088 eV from the conduction-band bottom by a hydrogen-like model; (+1/0) shallow, about 0.022 eV from the conduction-band bottom by a hydrogen-like model.", "At a charge of +3, it has 4 Te at 2.81 to 2.89 Å.", "In HSE06 some of the charge is in a band at a charge of +2, so that state is left out.", "Much of the conduction-band bottom lies on La, whose 4f levels r²SCAN+rVV10 misplaces, so the defect's levels are less sure than usual. No run was made at a charge of 0, so a deeper state there isn't ruled out. No run was made at a negative charge, since the search stops where PBEsol shows no level of the defect's own for more electrons, so such a state isn't ruled out.", "These further numbers aren't settled. A state at a charge of +2 isn't counted, since some of the charge is in a band. If it is counted, then by HSE06's own states, at +3 and +2, (+3/+2) lies 0.18 eV below the conduction-band bottom. The energy of so spread an electron depends on the cell. At its one k-point, the perfect crystal's lowest empty level lies 0.34 eV above the conduction-band bottom, and the electron gains up to 0.08 eV by exchange with itself.", "The remaining notes are on the crystal's structure and ground state.", "In r²SCAN+rVV10, a gap as narrow as this crystal's is often half the real one, or less."], "on_the_method": {"known_error": "This sort of defect wasn't checked systematically, but donors' levels deeper than 0.1 eV were 0.3 eV from measured ones on average, and anion vacancies' 0.5 eV."}}, "run_times": {"this_property": ["Our DFT code, r²SCAN single point, 2 runs (10 atoms): 12 s (48 k-points) and 18 s (108 k-points) on 4 vCPUs (AMD EPYC).", "Our DFT code, r²SCAN single point with band energies (10 atoms, 80 k-points, bands at 102 k-points): 14 s on 16 vCPUs (AMD EPYC).", "Our DFT code, r²SCAN single point with band energies (10 atoms, 80 k-points, bands at 19 k-points): 16 s on 4 vCPUs (AMD EPYC).", "Our DFT code, HSE06 single point with band energies (10 atoms, 48 k-points, bands at 1 k-point): 4.0 min on 16 vCPUs (AMD EPYC).", "Our DFT code, r²SCAN single point with band energies (10 atoms, 81 k-points, bands at 4 k-points): 12 s on 4 vCPUs (AMD EPYC).", "Our DFT code, r²SCAN DFPT Γ-point phonons, permittivity and Born charges with their ground state (10 atoms, 108 k-points, further k-points of its own for the field's response): 1.9 min on 16 vCPUs (AMD EPYC).", "pydefect, finite-size charge corrections, 9 runs: 2 to 3 s each on 4 vCPUs (AMD EPYC), summing to 23 s.", "Its runs, timed or not, include those on the perfect crystal, and the semilocal search for the defect's structures."]}}